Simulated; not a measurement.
{"series": "Permittivity and gap: rutile TiO₂ with 1 M for Ti and 1 F for O in 16 formula units, in the lowest arrangement found, stress-free", "what_changes": "M", "about": "These values are gathered from the members' own records, and the series may have further members that aren't given here. A pair of members is compared in the methods that have both. The methods disagree on it if two put it in opposite orders, each by more than any stated margin, and it's otherwise too close to tell if one is within that margin. Signs are counted likewise. A percentage is null where the mean size is within the margin. Agreement between methods doesn't show that they're right.", "quantities": [{"quantity": "1000 over the mean static permittivity", "methods_and_checks": ["DFT in VASP at 0 K, in small ordered cells, from structures that the learned potential PET-MAD proposed. Each functional has its own relaxations. A ferroelectric cell's permittivity is that of one frozen domain. So a dopant or strain that makes it more polar can lower it here, and yet raise it at room temperature, by bringing the Curie point nearer. No such permittivity has a check against measurements. Of the checks against measurements that bear on such cells, r²SCAN+rVV10 passed 1 and missed 3, as the members' records say. It missed the check of changes with doping and alloying. A doped cell is one arrangement in one shape of cell, either of which can decide the sign of a change. Undoped rutile TiO₂ is much too soft here. Its permittivity in r²SCAN+rVV10 is about 270 along a and 440 along c, against a measured 90 and 167 at room temperature, and 115 and 251 at 4 K (Samara and Peercy). So it probably turns polar too readily with strain or dopants. In PBEsol even the stress-free crystal distorts, by its vibration at (½, ½, ¼), which the real one doesn't."], "agreement": {"margin": 0.3, "all methods": {"on_each_pair's_order": {"agree": 42, "disagree": 11, "too_close_to_tell": 13}}}}, {"quantity": "the permittivity between fields of ±1 MV/cm along the most polarisable axis", "methods_and_checks": ["DFT in VASP at 0 K, in small ordered cells, from structures that the learned potential PET-MAD proposed. Each functional has its own relaxations. Of the checks against measurements that bear on such cells, r²SCAN+rVV10 passed none and missed 1, as the members' records say. A doped cell is one arrangement in one shape of cell, either of which can decide the sign of a change."], "agreement": {"margin": 8.3, "all methods": {"on_each_pair's_order": {"agree": 47, "disagree": 14, "too_close_to_tell": 5}}}}, {"quantity": "the gap, in eV", "methods_and_checks": ["DFT in VASP at 0 K, in small ordered cells, from structures that the learned potential PET-MAD proposed. Each functional has its own relaxations, but for the hybrids and any G₀W₀, which are on the r²SCAN+rVV10 structures. Of the checks against measurements that bear on such cells, HSE06 passed 1 and missed none, as the members' records say. A doped cell is one arrangement in one shape of cell, either of which can decide the sign of a change."], "agreement": {"margin": 0.02, "all methods": {"on_each_pair's_order": {"agree": 15, "disagree": 10, "too_close_to_tell": 41}}}}]}